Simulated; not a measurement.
{"formula": "Fe2Ni5Pt5", "space_group": "C2/m", "property": "relaxed structure and formation energy", "method": {"name": "r²SCAN", "program": "dft", "known_error": "On magnetic metals in our tests, it missed measured formation enthalpies by 0.08 eV per atom and volumes by 2% on average. Its competing phases and elements may have used any of our builds. Put on one zero, their energies agreed within 0.13 meV per atom in nine of ten, but about one magnetic run in fifty ended in another state."}, "notes": ["A learned potential took the relaxation's first steps, and DFT finished it. No distortion of lower symmetry was looked for, except any that an order of spins or orbitals brings, so the crystal may be unstable against one.", "The values with spin–orbit coupling rest on a further run, with no atom moved and the spins started along c. All the others leave it out.", "The hull is built from a list of measured and predicted phases of these elements, in the same method. Most of those were relaxed by a learned potential and then loosely by DFT, which in a few left the potential's cell as it was.", "In our tests the cohesive energies of 22 transition metals missed by 0.4 eV per atom on average, and a compound carries its elements' errors in proportion.", "The states at the Fermi level are averaged over about 0.1 eV.", "A label such as Ni1 counts that element's sites, in the structure's order.", "The formation energy is relative to ferromagnetic bcc Fe, ferromagnetic fcc Ni and fcc Pt.", "Our list of phases has no other structure of this formula, so none was compared.", "r²SCAN puts the magnetic metals Cr, Fe and Co too low in energy beside many of their compounds, so one that has been made can seem unstable, most of all where that element is among its competing phases. In our tests, the formation energies of CoSb, Co₂P, Zr₂Co, HfCo₂, FeGe, FeSi and Cr₃Si lay about 0.1 to 0.2 eV per atom above measured ones, but those of Pt's alloys with Cr or Fe (CrPt₃, FePt, FePt₃ and Fe₃Pt) lay about as far below.", "r²SCAN can give a metal moments that are too large, or that the real one lacks, and can choose the wrong order."], "structure": {"cell": {"a": 11.457, "b": 3.689, "c": 8.329, "beta": 117.49}, "sites": [["Fe", "4i", 0.3412, 0, 0.005], ["Ni", "2a", 0, 0, 0], ["Ni", "4i", 0.0869, 0, 0.7622], ["Ni", "4i", 0.1665, 0, 0.4988], ["Pt", "2d", 0, 0.5, 0.5], ["Pt", "4i", 0.2516, 0, 0.2395], ["Pt", "4i", 0.4194, 0, 0.7526]], "relaxed_in": "r²SCAN", "before_relaxation": {"source": "a calculated one from the Alexandria database", "space_group": "C2/m", "cell": {"a": 11.464, "b": 3.709, "c": 8.425, "beta": 117.22}, "sites": [["Fe", "4i", 0.3384, 0, 0.0038], ["Ni", "2a", 0, 0, 0], ["Ni", "4i", 0.0871, 0, 0.761], ["Ni", "4i", 0.166, 0, 0.4982], ["Pt", "2d", 0, 0.5, 0.5], ["Pt", "4i", 0.2513, 0, 0.2412], ["Pt", "4i", 0.42, 0, 0.7541]]}}, "values": {"formation_energy_eV_per_atom": -0.187, "energy_above_hull_meV_per_atom": 46, "cohesive_energy_eV_per_atom": 5.27, "band_gap_eV": 0.0, "states_at_fermi_level_per_eV_per_atom": 0.73, "unenhanced_sommerfeld_coefficient_mJ_per_K2_per_mol_of_atoms": 1.71, "density_g_per_cm3": 14.68, "volume_Å3_per_atom": 13.01, "magnetic_order": "ferromagnetic", "kind_of_order_is_decided_in_this_method": true, "net_moment_μB_per_formula_unit": 12.34, "formation_energy_with_spin_orbit_eV_per_atom": -0.179, "band_gap_with_spin_orbit_eV": 0.0, "states_at_fermi_level_with_spin_orbit_per_eV_per_atom": 0.75, "dimensions_of_bonding": 3, "is_polar": false, "nearest_neighbours_Å": {"Fe–Ni": 2.52, "Fe–Pt": 2.55, "Ni–Ni": 2.59, "Ni–Pt": 2.6}, "neighbours": {"Fe": "5 Ni (2 at 2.52, 2 at 2.60 and 1 at 2.67 Å), 5 Pt at 2.55 to 2.64 Å and 2 Fe at 2.76 Å [cuboctahedron]", "Ni1": "2 Ni at 2.59 Å, 6 Pt (4 at 2.60 and 2 at 2.64 Å) and 4 Fe at 2.60 Å [cuboctahedron]", "Ni2": "3 Fe (2 at 2.52 and 1 at 2.67 Å), 3 Ni (1 at 2.59, 1 at 2.71 and 1 at 2.74 Å) and 6 Pt (2 at 2.62, 2 at 2.64 and 2 at 2.67 Å) [cuboctahedron]", "Ni3": "8 Pt at 2.62 to 2.75 Å and 4 Ni (2 at 2.65, 1 at 2.71 and 1 at 2.74 Å) [cuboctahedron]", "Pt1": "8 Ni (4 at 2.66 and 4 at 2.67 Å) and 4 Pt (2 at 2.66 and 2 at 2.67 Å) [cuboctahedron]", "Pt2": "3 Fe (2 at 2.58 and 1 at 2.59 Å), 6 Ni at 2.62 to 2.75 Å and 3 Pt (1 at 2.67 and 2 at 2.71 Å) [cuboctahedron]", "Pt3": "2 Fe at 2.55 and 2.64 Å, 7 Ni at 2.60 to 2.69 Å and 3 Pt (1 at 2.66 and 2 at 2.71 Å) [cuboctahedron]"}, "lowest_mixture_of_other_formulas": [{"formula": "FeNiPt2", "space_group": "P4/mmm", "share_of_atoms": 0.667, "formation_energy_eV_per_atom": -0.305, "structure_is_from": "the Materials Project"}, {"formula": "Ni3Pt", "space_group": "Pm-3m", "share_of_atoms": 0.333, "formation_energy_eV_per_atom": -0.09, "structure_is_from": "the Materials Project"}], "energy_above_that_mixture_meV_per_atom": 46}, "run_times": {"relaxation_and_ground_state": ["The learned potential PET-OMat, first guess at the structure, which DFT may not use (12 atoms): 10 s on 4 vCPUs (AMD EPYC).", "r²SCAN single point, 2 runs (12 atoms): 16 s (288 k-points, light settings) and 32 s (72 k-points, spin-polarised) on 4 vCPUs (Intel Xeon).", "r²SCAN single point, 19 runs (spin-polarised): from 18 s (12 atoms, 300 k-points, light settings) to 3.9 min (24 atoms, 405 k-points) on 16 vCPUs, summing to 22 min.", "r²SCAN relaxation, 4 runs (spin-polarised): from 39 s (24 atoms, 120 k-points, 5 steps) to 99 s (24 atoms, 144 k-points, 5 steps) on 16 vCPUs, summing to 4.2 min.", "r²SCAN single point (12 atoms, 288 k-points, spin-polarised, light settings): 6.8 min on 16 vCPUs (Intel Xeon).", "r²SCAN single point with band energies, 2 runs (12 atoms, 675 k-points, bands at 212 k-points, spin-polarised): 69 to 79 s each on 16 vCPUs (Intel Xeon).", "r²SCAN single point with density of states (12 atoms, 135 k-points, 1,080-point k-mesh for the density of states, spin-polarised): 18 s on 16 vCPUs (AMD EPYC).", "r²SCAN+SOC single point with density of states (12 atoms, 135 k-points, 1,080-point k-mesh for the density of states): 2.8 min on 16 vCPUs (Intel Xeon).", "Together these used 10 vCPU-hours."]}}